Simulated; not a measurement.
{"formula": "Zr6Co16Ge7", "space_group": "Fm-3m", "property": "magnetic ground state among collinear orders", "method": {"name": "r²SCAN", "program": "dft", "known_error": "On metals of V to Ni other than oxides and halides in our tests, it told rightly whether a magnet has a net moment or is an antiferromagnet in 82 of 96, made strong magnets' net moments 14% too large on average, and gave moments to 13 of 22 that have no magnetic order. Its competing phases and elements may have used one too. Put on one zero, their energies agreed within 0.13 meV per atom in nine of ten, but about one magnetic run in fifty ended in another state."}, "notes": ["The moments are spins alone, and a site's is that within a sphere whose radius is about 0.4 of its atom's shortest bond.", "A label such as Co1 counts that element's sites, in the structure's order.", "r²SCAN puts the magnetic metals Cr, Fe and Co too low in energy beside many of their compounds, so one that has been made can seem unstable, most of all where that element is among its competing phases.", "r²SCAN can give a metal moments that are too large, or that the real one lacks, and can choose the wrong order."], "caution": "Some of these results are doubtful; see the notes after them.", "structure": {"cell": {"a": 11.574}, "sites": [["Zr", "24e", 0.2907, 0, 0], ["Co", "32f", 0.1206, 0.1206, 0.1206], ["Co", "32f", 0.3258, 0.3258, 0.3258], ["Ge", "4a", 0, 0, 0], ["Ge", "24d", 0, 0.25, 0.25]], "relaxed_in": "r²SCAN", "starting_structure": "a calculated one from the Materials Project"}, "values": {"magnetic_order": "antiferromagnetic", "kind_of_order_is_decided_in_this_method": true, "net_moment_μB_per_formula_unit": 0.0, "site_moments_μB": {"Co1": [0.97, -0.97], "Co2": [1.37, -1.37]}, "list_of_orders": [{"order": "the ground state's order (spins opposed in none of the Co2–Co2 pairs at 2.49 Å, all of the Co1–Co1 pairs at 2.80 Å and all of the Co2–Co2 pairs at 4.02 Å)", "energy_meV_per_magnetic_atom": -41}, {"order": "spins opposed in none of the Co2–Co2 pairs at 2.49 Å, 2/3 of the Co1–Co1 pairs at 2.80 Å and 2/3 of the Co2–Co2 pairs at 4.02 Å", "energy_meV_per_magnetic_atom": -33}, {"order": "spins opposed in none of the Co2–Co2 pairs at 2.49 Å, 1/3 of the Co1–Co1 pairs at 2.80 Å and 1/3 of the Co2–Co2 pairs at 4.02 Å", "energy_meV_per_magnetic_atom": -17.1}, {"order": "parallel spins", "energy_meV_per_magnetic_atom": 0}, {"order": "spins opposed in all of the Co2–Co2 pairs at 2.49 Å, half of the Co1–Co1 pairs at 2.80 Å and all of the Co2–Co2 pairs at 4.02 Å (0.6 to 1.1 μB on only 3/4 of the Co)", "energy_meV_per_magnetic_atom": 44}]}, "ground_state": {"method": "r²SCAN", "program": "dft", "energy_above_hull_meV_per_atom": 37}, "notes_on_the_results": {"notes": ["By their coarse meshes of k-points, the list's energies can be several meV off.", "Spins are parallel out to 2.53 Å, and opposed in all of the Co1–Co1 pairs at 2.79 Å and in none at 3.95 Å.", "This is the lowest state found from 69 collinear starts. The list's distances and energies, per Co, are from rougher runs with fewer k-points, on the structure relaxed from parallel spins. With the two compared states relaxed and with the full k-points, this state lies 43 meV per Co below parallel spins. The list leaves out further states, from −0.4 up."]}}